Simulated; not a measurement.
{"formula": "Rb2SbB3O8", "space_group": "P2_1/c", "property": "point defect", "of": {"defect": "Rb vacancy", "site": ["Rb", "4e", 0.2504, 0.0977, 0.0175]}, "method": {"name": "HSE06 supercell at one k-point, with the atoms held where r²SCAN left them after a search in PBEsol, and corrected for its size", "program": "VASP 6.6.1, with our DFT code for the band gap and the permittivities, and pydefect 0.10.1 for the correction", "known_error": "This sort of defect wasn't checked systematically, but donors' levels deeper than 0.1 eV were 0.3 eV from measured ones on average, and anion vacancies' 0.5 eV; it binds localised holes less deeply than our study in r²SCAN, by up to 2 eV in the widest gaps."}, "notes": ["Charges from +1 to −1 were calculated, in a supercell of 112 atoms whose images lie 11.5 Å apart. There, at one mean-value k-point, away from Γ, VASP relaxed nine defect structures with PBEsol, and then, with r²SCAN, the best at each charge that the defect held. A relaxation stops, often at its first step in the second functional, once it is predicted to gain under 4 meV more in the first or 8 meV in the second, and that gain is counted. One that runs out of steps may have up to 50 meV left. The size correction (after Kumagai and Oba) uses a static permittivity of 6.2 to 7.1 by axis. Of two sites it is on the one that is lowest at a charge of −1, by 0.26 eV in PBEsol. Its other charges were started only there, and on another site its levels may differ.", "The remaining notes are on the crystal's structure and ground state.", "The gap in r²SCAN is typically 20 to 30% too narrow, by our tests."], "caution": "Some of these results are doubtful; see the notes after them.", "structure": {"cell": {"a": 5.97, "b": 11.368, "c": 11.376, "beta": 103.67}, "sites": [["Rb", "4e", 0.2103, 0.0995, 0.416], ["Rb", "4e", 0.2504, 0.0977, 0.0175], ["Sb", "4e", 0.3695, 0.6902, 0.7193], ["B", "4e", 0.0989, 0.1666, 0.7073], ["B", "4e", 0.2423, 0.7405, 0.4468], ["B", "4e", 0.3332, 0.5237, 0.2046], ["O", "4e", 0.0155, 0.736, 0.9015], ["O", "4e", 0.0479, 0.6526, 0.7068], ["O", "4e", 0.1507, 0.0499, 0.6631], ["O", "4e", 0.2907, 0.641, 0.1806], ["O", "4e", 0.3094, 0.2276, 0.7701], ["O", "4e", 0.3078, 0.6614, 0.5416], ["O", "4e", 0.4159, 0.7153, 0.8979], ["O", "4e", 0.4506, 0.5175, 0.7403]], "relaxed_in": "r²SCAN", "starting_structure": "a measured one from the Crystallography Open Database"}, "values": {"host_band_gap_eV": 5.67, "stable_charges": [0, -1], "further_charges_may_be_stable": true, "transition_levels": [{"charges": "0/-1", "above_valence_band_eV": 0.91, "below_conduction_band_eV": 4.76}]}, "ground_state": {"method": "r²SCAN", "program": "our DFT code", "energy_above_hull_meV_per_atom": 0, "magnetic_order": "none"}, "notes_on_the_results": {"notes": ["VASP then ran HSE06 on two of the defect's structures and on the perfect cell, with the atoms held. Those are the states that were stable in r²SCAN or might become so, and the hybrid hasn't tested any other charge. The valence-band top is the perfect cell's highest level, moved by r²SCAN's step from its k-point to the true top, and the gap of 5.7 eV is HSE06's by our DFT code. These values leave out spin–orbit coupling, which hardly changes the ground state's gap.", "As the Fermi level rises through the gap, the defect's charge goes from 0 to −1. (0/−1) lies 0.91 eV above the valence-band top and 4.76 eV below the conduction-band bottom. No positive state was found to be stable in the gap (but no starting structure put a second hole into the first one's distortion).", "Counting from the valence-band top, the study from r²SCAN's energies, in the same gap, has (0/−1) at 1.71 eV. That study's energy at a charge of 0 isn't plain r²SCAN's, whose self-interaction tends to spread a carrier. The trapped hole's energy is taken from its orbital, as calculated in the same structure without that carrier.", "At a charge of −1, its 8 nearest O (at first 2.76 to 3.32 Å away) move about 0.05 Å outwards. At a charge of 0, with one unpaired electron and 75% of the atoms' spin on one O, its 8 nearest O (at first 2.76 to 3.32 Å away) move by under 0.05 Å on average.", "With self-interaction taken out, the study in r²SCAN traps a hole 1.71 eV from the valence-band top, at a charge of 0. Methods can differ by half an eV or more on such a carrier, even on one structure.", "HSE06 often makes so wide a gap too narrow, by a few tenths of an eV or, in the widest, by over 2 eV, so levels may lie further from one edge or both than is given, and one just inside the true gap may be missed."]}, "run_times": {"this_property": ["Our DFT code, r²SCAN single point (56 atoms, 16 k-points): 12 s on 16 vCPUs (Intel Xeon).", "Our DFT code, HSE06 single point with band energies (56 atoms, 8 k-points, bands at 1 k-point): 4.4 min on 32 vCPUs (Intel Xeon).", "Our DFT code, r²SCAN single point with band energies (56 atoms, 36 k-points, bands at 4 k-points): 16 s on 16 vCPUs (Intel Xeon).", "Our DFT code, r²SCAN DFPT Γ-point phonons, permittivity and Born charges with their ground state (56 atoms, 16 k-points, further k-points of its own for the field's response): 2.1 min on 16 vCPUs (AMD EPYC).", "pydefect, finite-size charge corrections, 20 runs: 2 to 4 s each on 4 vCPUs, summing to 50 s.", "Its runs, timed or not, include those on the perfect crystal, and the semilocal search for the defect's structures."]}}